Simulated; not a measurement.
{"formula": "TlCoMnS3", "space_group": "P2_1/m", "property": "relaxed structure and formation energy", "method": {"name": "r²SCAN", "program": "our DFT code", "known_error": "On compounds other than oxides and halides in our tests, it missed measured formation enthalpies by 0.06 eV per atom and volumes by 1.6% on average. Its competing phases and elements may have used any of our builds. Put on one zero, their energies agreed within 0.13 meV per atom in nine of ten, but about one magnetic run in fifty ended in another state."}, "notes": ["DFT took every step of the relaxation. No distortion of lower symmetry was looked for, except any that an order of spins or orbitals brings, so the crystal may be unstable against one.", "The values with spin–orbit coupling rest on a further run, with no atom moved and the spins started along c. All the others leave it out. In our tests on six compounds, our DFT code and VASP differed by 0.01 eV per atom on average in the coupling's effect on the formation energy.", "The hull is built from a list of measured and predicted phases of these elements, in the same method. Most of those were relaxed by a learned potential and then loosely by DFT, which in a few left the potential's cell as it was.", "In our tests the cohesive energies of 22 transition metals missed by 0.4 eV per atom on average, and a compound carries its elements' errors in proportion.", "Without spin–orbit coupling, which lowers free atoms of Tl, Pb, Bi and Po, the cohesive energy is too high.", "A label such as S1 counts that element's sites, in the structure's order.", "Our list of phases has no other structure of this formula, so none was compared.", "Its two gaps alone don't show whether spin–orbit coupling has inverted the bands.", "r²SCAN's large moments can open a gap in a chalcogenide or pnictide of Fe, Co or Ni that is really a metal, as FeSe is, though a real gap may also be over twice as wide.", "r²SCAN can choose the wrong magnetic order, or give one to a crystal that really has none."], "caution": "Some of these results are doubtful; see the notes after them.", "structure": {"cell": {"a": 7.28, "b": 3.504, "c": 10.87, "beta": 105.1}, "sites": [["Tl", "2e", -0.01, 0.25, 0.2026], ["Co", "2e", 0.4929, 0.25, 0.9006], ["Mn", "2e", 0.5203, 0.25, 0.3771], ["S", "2e", 0.3172, 0.25, 0.6974], ["S", "2e", 0.3071, 0.25, 0.0378], ["S", "2e", 0.6931, 0.25, 0.6053]], "relaxed_in": "r²SCAN", "before_relaxation": {"source": "a calculated one from the Alexandria database", "space_group": "P2_1/m", "cell": {"a": 7.855, "b": 3.471, "c": 9.253, "beta": 111.49}, "sites": [["Tl", "2e", 0.008, 0.25, 0.2141], ["Co", "2e", 0.4727, 0.25, 0.8924], ["Mn", "2e", 0.5318, 0.25, 0.3332], ["S", "2e", 0.2624, 0.25, 0.6616], ["S", "2e", 0.3429, 0.25, 0.0714], ["S", "2e", 0.653, 0.25, 0.6141]]}}, "values": {"formation_energy_eV_per_atom": -0.642, "energy_above_hull_meV_per_atom": 56, "cohesive_energy_eV_per_atom": 3.79, "band_gap_eV": 0.1, "gap_is_direct": false, "least_direct_gap_eV": 0.39, "density_g_per_cm3": 5.14, "volume_Å3_per_atom": 22.31, "magnetic_order": "antiferromagnetic", "kind_of_order_is_decided_in_this_method": true, "net_moment_μB_per_formula_unit": 0.0, "formation_energy_with_spin_orbit_eV_per_atom": -0.616, "band_gap_with_spin_orbit_eV": 0.06, "dimensions_of_bonding": 3, "is_polar": false, "nearest_neighbours_Å": {"Co–S": 2.25, "Mn–S": 2.37, "Tl–S": 3.2}, "neighbours": {"Tl": "7 S at 3.20 to 3.41 Å and 2 Tl at 3.50 Å", "Co": "4 S (1 at 2.25 and 3 at 2.26 Å) and 2 Co at 2.76 Å [CoS₄ tetrahedron, angles 101 to 117°]", "Mn": "5 S (2 at 2.37, 2 at 2.38 and 1 at 2.47 Å) [MnS₅ square pyramid]", "S1": "1 Co at 2.25 Å, 2 Mn at 2.37 Å and 2 Tl at 3.24 Å", "S2": "3 Co at 2.26 Å and 3 Tl (1 at 3.27 and 2 at 3.41 Å)", "S3": "3 Mn (2 at 2.38 and 1 at 2.47 Å) and 2 Tl at 3.20 Å"}, "shortest_distances_of_other_pairs_Å": {"Mn–Mn": 3.27, "Co–Mn": 3.47, "Tl–Co": 3.83, "Tl–Mn": 3.83}, "lowest_mixture_of_other_formulas": [{"formula": "MnS", "space_group": "F-43m", "share_of_atoms": 0.333, "formation_energy_eV_per_atom": -1.12, "structure_is_from": "the Materials Project"}, {"formula": "Co3S4", "space_group": "Fd-3m", "share_of_atoms": 0.292, "formation_energy_eV_per_atom": -0.541, "structure_is_from": "the Materials Project"}, {"formula": "Tl2S", "space_group": "P3", "share_of_atoms": 0.25, "formation_energy_eV_per_atom": -0.436, "structure_is_from": "the Materials Project"}, {"formula": "CoS2", "space_group": "Pa-3", "share_of_atoms": 0.125, "formation_energy_eV_per_atom": -0.46, "structure_is_from": "the Materials Project"}], "energy_above_that_mixture_meV_per_atom": 56}, "notes_on_the_results": {"notes": ["The crystal's relaxation moved far from the starting structure.", "Through its 7 S, Tl shares faces with 2 Tl, edges with 2 Tl, 3 Co and 2 Mn, and corners with 5 Co and 6 Mn. Through its 4 S, Co shares edges with 3 Tl and 2 Co, and corners with 5 Tl, 2 Co (Co–S–Co 101°) and 2 Mn. Through its 5 S, Mn shares edges with 2 Tl and 4 Mn, and corners with 6 Tl and 2 Co.", "Started from a learned potential's guess instead, DFT relaxes the crystal into another form, which isn't clearly lower.", "The formation energy is relative to hcp Tl, ferromagnetic fcc Co (lower in r²SCAN than its usual form), antiferromagnetic δ-Mn (lower in r²SCAN than its usual form) and orthorhombic S₈.", "The MnS in the mixture lies 45 meV per atom below its usual form, which is in space group Fm-3m (COD 9008675).", "The band gap is indirect, from the zone-boundary point k = (0, 0, 0.5) to the zone-boundary point k = (0.5, 0.5, 0). The least direct gap lies at the zone-boundary point k = (0.5, 0.5, −0.5). Here k is in the reciprocal axes of the conventional cell."]}, "run_times": {"relaxation_and_ground_state": ["The learned potential PET-OMat, first guess at the structure, which DFT may not use (12 atoms): 7 s on 4 vCPUs (Intel Xeon).", "Our DFT code, r²SCAN single point, 2 runs (12 atoms, 48 k-points, spin-polarised): 23 to 25 s each on 4 vCPUs (Intel Xeon).", "Our DFT code, r²SCAN single point, 105 runs (spin-polarised): from 8 s (12 atoms, 168 k-points, light settings) to 84 s (24 atoms, 84 k-points, light settings) on 16 vCPUs, summing to 47 min.", "Our DFT code, r²SCAN relaxation, 40 runs (spin-polarised): from 18 s (12 atoms, 60 k-points, 2 steps) to 5.5 min (24 atoms, 80 k-points, 9 steps) on 16 vCPUs, summing to 70 min.", "Our DFT code, r²SCAN single point with band energies, 3 runs (12 atoms, 400 k-points, spin-polarised): from 35 s (bands at 62 k-points) to 98 s (bands at 163 k-points) on 16 vCPUs, summing to 3.2 min.", "Our DFT code, r²SCAN single point with band energies (12 atoms, 48 k-points, bands at 13 k-points, spin-polarised): 30 s on 4 vCPUs (Intel Xeon).", "Our DFT code, r²SCAN+SOC single point with band energies, 2 runs (12 atoms, 48 k-points): 27 s (with a search for the band edges over many further k-points) and 37 s (bands at 13 k-points) on 16 vCPUs (Intel Xeon).", "Together these used 33 vCPU-hours."]}}